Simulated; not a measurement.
{"formula": "MgCu4Zn", "space_group": "F-43m", "property": "relaxed structure and formation energy", "method": {"name": "r²SCAN", "program": "dft", "known_error": "On alloys and other crystals with few anions or none in our tests, it missed measured formation enthalpies by 0.05 eV per atom and volumes by 1.5% on average. Its competing phases and elements may have used any of our builds. Put on one zero, their energies agreed within 0.13 meV per atom in nine of ten, but about one magnetic run in fifty ended in another state."}, "notes": ["A learned potential took the relaxation's first steps, and DFT finished it. No distortion of lower symmetry was looked for, except any that an order of spins or orbitals brings, so the crystal may be unstable against one.", "The hull is built from a list of measured and predicted phases of these elements, in the same method. Most of those were relaxed by a learned potential and then loosely by DFT, which in a few left the potential's cell as it was.", "In our tests the cohesive energies of 22 transition metals missed by 0.4 eV per atom on average, and a compound carries its elements' errors in proportion.", "The states at the Fermi level are averaged over about 0.1 eV.", "The formation energy is relative to hcp Mg, fcc Cu and hcp Zn.", "Our list of phases has no other structure of this formula, so none was compared."], "structure": {"cell": {"a": 6.845}, "sites": [["Mg", "4a", 0, 0, 0], ["Cu", "16e", 0.6248, 0.6248, 0.6248], ["Zn", "4c", 0.25, 0.25, 0.25]], "relaxed_in": "r²SCAN", "before_relaxation": {"source": "a calculated one from the Alexandria database", "space_group": "F-43m", "cell": {"a": 6.947}, "sites": [["Mg", "4a", 0, 0, 0], ["Cu", "16e", 0.625, 0.625, 0.625], ["Zn", "4c", 0.25, 0.25, 0.25]]}}, "values": {"formation_energy_eV_per_atom": -0.062, "energy_above_hull_meV_per_atom": 50, "cohesive_energy_eV_per_atom": 3.19, "band_gap_eV": 0.0, "states_at_fermi_level_per_eV_per_atom": 0.37, "unenhanced_sommerfeld_coefficient_mJ_per_K2_per_mol_of_atoms": 0.87, "density_g_per_cm3": 7.12, "volume_Å3_per_atom": 13.36, "magnetic_order": "none", "dimensions_of_bonding": 3, "is_polar": false, "nearest_neighbours_Å": {"Cu–Cu": 2.42, "Cu–Zn": 2.84, "Mg–Cu": 2.84}, "neighbours": {"Mg": "12 Cu at 2.84 Å and 4 Zn at 2.96 Å", "Cu": "6 Cu at 2.42 Å, 3 Zn at 2.84 Å and 3 Mg at 2.84 Å [icosahedron]", "Zn": "12 Cu at 2.84 Å and 4 Mg at 2.96 Å"}, "lowest_mixture_of_other_formulas": [{"formula": "Cu3Zn", "space_group": "Pm-3m", "share_of_atoms": 0.5, "formation_energy_eV_per_atom": -0.076, "structure_is_by_analogy": true}, {"formula": "MgCu2", "space_group": "Fd-3m", "share_of_atoms": 0.25, "formation_energy_eV_per_atom": -0.126, "structure_is_from": "the Materials Project"}, {"formula": "Mg2Cu3Zn", "space_group": "P6_3/mmc", "share_of_atoms": 0.25, "formation_energy_eV_per_atom": -0.173, "structure_is_from": "Alexandria"}], "energy_above_that_mixture_meV_per_atom": 50}, "notes_on_the_results": {"notes": ["No lower state came from starting with parallel spins."]}, "run_times": {"relaxation_and_ground_state": ["The learned potential PET-MAD, first guess at the structure, which DFT may not use (6 atoms): 11 s on 4 vCPUs (AMD EPYC).", "r²SCAN single point, 5 runs (6 atoms): from 6 s (432 k-points, light settings) to 9 s (10×10×10 k-mesh) on 4 vCPUs (AMD EPYC), summing to 38 s.", "r²SCAN relaxation (6 atoms, 8×8×8 k-mesh, 4 steps): 11 s on 4 vCPUs (AMD EPYC).", "r²SCAN single point with band energies (6 atoms, 8×8×8 k-mesh, bands at 108 k-points): 14 s on 4 vCPUs (AMD EPYC).", "Together these used 4.9 vCPU-minutes."]}}